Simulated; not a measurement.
{"series": "Zn0.67Mg0.33O with 2n La on cation sites and n cation vacancies, in a cell of 48 formula units, stress-free", "what_changes": "the number n", "about": "These values are gathered from the members' own records, and the series may have further members that aren't given here. A pair of members is compared in the methods that have both. The methods disagree on it if two put it in opposite orders, each by more than any stated margin, and it's otherwise too close to tell if one is within that margin. Signs are counted likewise. A percentage is null where the mean size is within the margin. Agreement between methods doesn't show that they're right.", "quantities": [{"quantity": "the rock salt phase's energy over the wurtzite phase's, in meV per formula unit"}, {"quantity": "the wurtzite phase's gap, in eV", "methods_and_checks": ["DFT, from structures that the learned potential PET-MAD proposed. Each semilocal functional has its own relaxations, and any other method is a single point on those of r²SCAN+rVV10. The gap counts a defect's level. The nearest checks against measurements follow. The HSE06 gap, against AlScN, AlBN, AlYN and ZnMgO films: 12% off on 13 values (mark 10%); the changes are 39% off; 7 of 8 go the right way. This missed our marks."], "agreement": {"margin": 0.03, "all methods": {"on_each_pair's_order": {"agree": 3, "disagree": 2, "too_close_to_tell": 1}}}}, {"quantity": "the barrier to uniform reversal by the layered hexagonal structure, in meV per formula unit"}, {"quantity": "the barrier on the lowest free path found, in meV per formula unit"}, {"quantity": "the polarisation that reverses by the layered hexagonal structure, in μC/cm²", "methods_and_checks": ["DFT, from structures that the learned potential PET-MAD proposed. Each semilocal functional has its own relaxations, and any other method is a single point on those of r²SCAN+rVV10. The nearest checks against measurements follow, for r²SCAN+rVV10. The polarisation, against the remanent one of AlScN, AlBN, AlYN, AlGdN, GaScN and ZnMgO films: 7% off on 15 values (mark 10%); the changes are 37% off; 6 of 6 go the right way. This met our marks."], "agreement": {"margin": 0.3, "all methods": {"on_each_pair's_order": {"agree": 3, "disagree": 0}}}}]}